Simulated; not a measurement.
{"formula": "TlNpF5", "space_group": "Immm", "property": "magnetic ground state among collinear orders", "method": {"name": "r²SCAN+U (U = 1 eV on Np)", "program": "dft", "known_error": "Our tests don't give its error for the magnetic order of a compound of Np or Pu, and it can choose the wrong order, or give one to a crystal that really has none."}, "notes": ["The moments are spins alone, and a site's is that within a sphere whose radius is about 0.4 of its atom's shortest bond.", "The values with spin–orbit coupling rest on a further run, with no atom moved and the spins started along c. All the others leave it out. A small change in an actinide's spin doesn't show that the coupling matters little.", "The moments on neptunium are the spins alone, without the orbital moment, which opposes the spin and is usually as large or larger. The real moments on neptunium, and their order, may be quite different, or they may vanish.", "With spin–orbit coupling a gap in r²SCAN+U is usually too narrow, so it needn't be nearer the real one than the gap without."], "caution": "Some of these results are doubtful; see the notes after them.", "values": {"magnetic_order": "antiferromagnetic", "kind_of_order_is_decided_in_this_method": true, "net_moment_μB_per_formula_unit": 0.0, "site_moments_μB": {"Np": [2.53, -2.53]}, "with_spin_orbit": {"sizes_of_spin_moments_μB": {"Np": 2.42}}, "without_it_on_the_same_k_points": {"sizes_of_spin_moments_μB": {"Np": 2.53}}, "list_of_orders": [{"order": "the ground state's order (spins opposed in all of the Np–Np pairs at 4.55 Å and half at 6.60 Å)", "energy_meV_per_magnetic_atom": -1.4}, {"order": "spins opposed in none of the Np–Np pairs at 4.55 Å and all at 6.60 Å", "energy_meV_per_magnetic_atom": -0.3}, {"order": "spins opposed in none of the Np–Np pairs at 4.55 Å and half at 6.60 Å", "energy_meV_per_magnetic_atom": 0.0}, {"order": "parallel spins", "energy_meV_per_magnetic_atom": 0}]}, "structure": {"cell": {"a": 4.545, "b": 7.777, "c": 9.645}, "sites": [["Tl", "2a", 0, 0, 0], ["Np", "2c", 0.5, 0.5, 0], ["F", "2d", 0.5, 0, 0.5], ["F", "4h", 0, 0.2763, 0.5], ["F", "4i", 0, 0, 0.2806]], "relaxed_in": "r²SCAN+U (U = 1 eV on Np)", "starting_structure": "a calculated one from the Alexandria database"}, "ground_state": {"method": "r²SCAN+U", "program": "dft", "energy_above_hull_meV_per_atom": 107}, "notes_on_the_results": {"notes": ["By their coarse meshes of k-points, the list's energies can be several meV off.", "The crystal lies 107 meV per atom above another structure of this formula, one built by analogy with a form of TlThF₅, in space group P2_1/c.", "Spins are opposed in all of the Np–Np pairs at 4.55 Å. The spins form alternating (110) layers, 3.9 Å apart. The pairs that F bridges at over 140° are Np–F–Np at 4.55 Å (180°), all opposed.", "This is the lowest state found from five collinear starts. The list's distances and energies, per Np, are from rougher runs with fewer k-points, on the structure relaxed from parallel spins. With the full k-points, and relaxed only where that promised a gain, this state lies 1.4 meV per Np below parallel spins. Relaxing this order promised next to no gain, so its structure is the one to which the parallel start relaxed. The list leaves out the state without moments, which lies at +2529.", "The electrons with a U may settle in several states, and this is the lowest that a search found in this cell. A run that starts from free atoms' orbitals, with high parallel spins, ends instead in another insulating state. That lies 75 meV per atom above the lowest state that a search of the orbitals finds, with both on a starting guess that a learned potential had relaxed and DFT hadn't."]}}